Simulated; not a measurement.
{"material": "amorphous Sc₀.₉Sr₀.₁O₁.₄₅ on 4H-SiC", "family": "amorphous insulators on GaN and silicon carbide", "design": {"channel": "4H-SiC", "host": "Sc", "guest": "Sr", "share": 0.1, "nitrogen": 0}, "what": "one periodic stack of amorphous Sc₀.₉Sr₀.₁O₁.₄₅ and 4H-SiC(0001), with two interfaces", "formula": "Sc36Sr4C120H24O70Si120", "method": "Quenched from the melt with the learned potential PET-MAD, and partly relaxed in r²SCAN with the channel's inner planes held. The barriers use this stack's line-up, HSE06 edges for the channel, and dielectric-dependent PBE0 edges for the vibrating glass. The channel is two mirrored halves, whose backs are capped with hydrogen and face each other across a gap.", "check_against_measurements": {"summary": "Barriers for holes were compared with 18 photoemission values from three groups, mostly of simple oxides on GaN. A change of insulator within one group's values was 0.63 eV off, against 1.03 eV for predicting no change, but among the metal oxides alone it was hardly better than predicting no change. Barriers for electrons failed the same check (1.6 eV off, no better than no change), and oxynitrides, the interface's own dipole and the other properties are unchecked.", "properties": {"barrier for holes": {"bar": "missed, with an error in a change of 0.63 eV, where 0.5 was allowed and predicting no change gives 1.03", "least_change_taken_as_resolved": "0.65 eV"}}, "failed": {"barrier for electrons": "an error in a change of 1.63 eV, against a bar of 0.50 and 1.60 for predicting no change"}}, "known_limit": "Against 12 measured cases on GaN and SiC, ten of this method's conduction edges were within about 0.8 eV, as often high as low. MgO's was about 3 eV too low, and that of an oxide of Al and Ti 1.5 eV too high. So a change in the barrier for electrons between insulators was no better than predicting none.", "caveats": ["By our own rule, a cell is partly crystallised if its cations' strongest Bragg peak is over half a perfect crystal's. Glassy ones have 0.15 to 0.4 of it, and some lie between.", "The hybrid's gaps of these glasses can miss those of real films by about 2 eV either way. Silica's is 9.9 eV against a measured 8.9 (Afanas'ev and Stesmans, 2000), and MgO's barriers on GaN are 2.3 eV for holes and 0.1 for electrons, against a measured 1.2 and 2.8 (Supardan and colleagues, 2019)."], "quench_ps": 13.8, "partly_crystallised": false, "strongest_bragg_peak_of_the_cations": 0.291, "barriers_ev": {"electrons": 0.474, "holes": 2.3}, "r2scan_gap_at_one_k_point_ev": 2.338, "largest_force_left_ev_angstrom": 0.074, "structure_from_learned_potential": {"lattice_angstrom": [[9.228, 5.328, 0.0], [-9.228, 5.328, 0.0], [0.0, 0.0, 46.317]], "sites_fractional": [["Si", 0.0021, 0.4992, 0.5944], ["Si", 0.1697, 0.8376, 0.5929], ["Si", 0.9998, 0.9994, 0.5926], ["Si", 0.1656, 0.3309, 0.5924], ["Si", 0.3321, 0.6669, 0.5916], ["Si", 0.3347, 0.1682, 0.5921], ["Si", 0.5023, 0.503, 0.5915], ["Si", 0.6638, 0.8342, 0.5928], ["Si", 0.5003, 0.0013, 0.591], ["Si", 0.6681, 0.3342, 0.5916], ["Si", 0.8356, 0.6718, 0.5932], ["Si", 0.8361, 0.1681, 0.5923], ["C", 0.1657, 0.6665, 0.5791], ["C", 0.3355, 0.0033, 0.5781], ["C", 0.1672, 0.1668, 0.5785], ["C", 0.3327, 0.499, 0.5788], ["C", 0.4988, 0.8335, 0.5781], ["C", 0.5016, 0.3355, 0.5784], ["C", 0.6677, 0.6694, 0.5787], ["C", 0.8322, 0.9997, 0.5791], ["C", 0.6691, 0.1679, 0.5782], ["C", 0.8359, 0.5025, 0.5799], ["C", 0.0011, 0.8347, 0.5784], ["C", 0.0016, 0.3341, 0.5788], ["Si", 0.166, 0.6665, 0.538], ["Si", 0.3333, 0.0005, 0.5375], ["Si", 0.1666, 0.1665, 0.5376], ["Si", 0.3328, 0.4995, 0.5376], ["Si", 0.4998, 0.8333, 0.5374], ["Si", 0.5003, 0.3337, 0.5375], ["Si", 0.6671, 0.6674, 0.5377], ["Si", 0.833, 0.9997, 0.5379], ["Si", 0.6672, 0.1669, 0.5374], ["Si", 0.8344, 0.5009, 0.5382], ["Si", 0.0, 0.8334, 0.5378], ["Si", 0.0003, 0.3337, 0.5378], ["C", 0.1667, 0.5, 0.5238], ["C", 0.3333, 0.8333, 0.5238], ["C", 0.1667, 1.0, 0.5238], ["C", 0.3333, 0.3333, 0.5238], ["C", 0.5, 0.6667, 0.5238], ["C", 0.5, 0.1667, 0.5238], ["C", 0.6667, 0.5, 0.5238], ["C", 0.8333, 0.8333, 0.5238], ["C", 0.6667, 1.0, 0.5238], ["C", 0.8333, 0.3333, 0.5238], ["C", 0.0, 0.6667, 0.5238], ["C", 0.0, 0.1667, 0.5238], ["Si", 0.1667, 0.5, 0.4829], ["Si", 0.3333, 0.8333, 0.4829], ["Si", 0.1667, 1.0, 0.4829], ["Si", 0.3333, 0.3333, 0.4829], ["Si", 0.5, 0.6667, 0.4829], ["Si", 0.5, 0.1667, 0.4829], ["Si", 0.6667, 0.5, 0.4829], ["Si", 0.8333, 0.8333, 0.4829], ["Si", 0.6667, 1.0, 0.4829], ["Si", 0.8333, 0.3333, 0.4829], ["Si", 0.0, 0.6667, 0.4829], ["Si", 0.0, 0.1667, 0.4829], ["C", 0.1667, 0.6667, 0.4693], ["C", 0.3333, 0.0, 0.4693], ["C", 0.1667, 0.1667, 0.4693], ["C", 0.3333, 0.5, 0.4693], ["C", 0.5, 0.8333, 0.4693], ["C", 0.5, 0.3333, 0.4693], ["C", 0.6667, 0.6667, 0.4693], ["C", 0.8333, 0.0, 0.4693], ["C", 0.6667, 0.1667, 0.4693], ["C", 0.8333, 0.5, 0.4693], ["C", 0.0, 0.8333, 0.4693], ["C", 0.0, 0.3333, 0.4693], ["Si", 0.1667, 0.6667, 0.4286], ["Si", 0.3333, 0.0, 0.4286], ["Si", 0.1667, 0.1667, 0.4286], ["Si", 0.3333, 0.5, 0.4286], ["Si", 0.5, 0.8333, 0.4286], ["Si", 0.5, 0.3333, 0.4286], ["Si", 0.6667, 0.6667, 0.4286], ["Si", 0.8333, 0.0, 0.4286], ["Si", 0.6667, 0.1667, 0.4286], ["Si", 0.8333, 0.5, 0.4286], ["Si", 0.0, 0.8333, 0.4286], ["Si", 0.0, 0.3333, 0.4286], ["C", 1.0, 0.5, 0.4151], ["C", 0.1667, 0.8333, 0.4151], ["C", 0.0, 0.0, 0.4151], ["C", 0.1667, 0.3333, 0.4151], ["C", 0.3333, 0.6667, 0.4151], ["C", 0.3333, 0.1667, 0.4151], ["C", 0.5, 0.5, 0.4151], ["C", 0.6667, 0.8333, 0.4151], ["C", 0.5, 1.0, 0.4151], ["C", 0.6667, 0.3333, 0.4151], ["C", 0.8333, 0.6667, 0.4151], ["C", 0.8333, 0.1667, 0.4151], ["Si", 1.0, 0.5, 0.3742], ["Si", 0.1667, 0.8333, 0.3742], ["Si", 0.0, 0.0, 0.3742], ["Si", 0.1667, 0.3333, 0.3742], ["Si", 0.3333, 0.6667, 0.3742], ["Si", 0.3333, 0.1667, 0.3742], ["Si", 0.5, 0.5, 0.3742], ["Si", 0.6667, 0.8333, 0.3742], ["Si", 0.5, 1.0, 0.3742], ["Si", 0.6667, 0.3333, 0.3742], ["Si", 0.8333, 0.6667, 0.3742], ["Si", 0.8333, 0.1667, 0.3742], ["C", 0.1667, 0.6667, 0.3606], ["C", 0.3333, 0.0, 0.3606], ["C", 0.1667, 0.1667, 0.3606], ["C", 0.3333, 0.5, 0.3606], ["C", 0.5, 0.8333, 0.3606], ["C", 0.5, 0.3333, 0.3606], ["C", 0.6667, 0.6667, 0.3606], ["C", 0.8333, 0.0, 0.3606], ["C", 0.6667, 0.1667, 0.3606], ["C", 0.8333, 0.5, 0.3606], ["C", 0.0, 0.8333, 0.3606], ["C", 0.0, 0.3333, 0.3606], ["H", 0.1667, 0.6667, 0.3375], ["H", 0.3333, 0.0, 0.3375], ["H", 0.1667, 0.1667, 0.3375], ["H", 0.3333, 0.5, 0.3375], ["H", 0.5, 0.8333, 0.3375], ["H", 0.5, 0.3333, 0.3375], ["H", 0.6667, 0.6667, 0.3375], ["H", 0.8333, 0.0, 0.3375], ["H", 0.6667, 0.1667, 0.3375], ["H", 0.8333, 0.5, 0.3375], ["H", 0.0, 0.8333, 0.3375], ["H", 0.0, 0.3333, 0.3375], ["Si", 0.0068, 0.5013, 0.9994], ["Si", 0.166, 0.8344, 0.0013], ["Si", 0.0004, 0.0032, 0.9981], ["Si", 0.1691, 0.334, 0.9988], ["Si", 0.335, 0.6663, 0.001], ["Si", 0.3358, 0.1682, 0.9991], ["Si", 0.4991, 0.4969, 0.0002], ["Si", 0.6687, 0.8372, 0.0006], ["Si", 0.5038, 0.0015, 0.0013], ["Si", 0.6685, 0.3325, 0.9992], ["Si", 0.8371, 0.6672, 0.9994], ["Si", 0.8356, 0.1668, 0.9991], ["C", 0.1692, 0.6684, 0.0142], ["C", 0.3359, 0.0018, 0.0134], ["C", 0.1687, 0.1677, 0.0125], ["C", 0.3338, 0.499, 0.0135], ["C", 0.5014, 0.8339, 0.014], ["C", 0.5019, 0.333, 0.0135], ["C", 0.6677, 0.667, 0.0125], ["C", 0.8351, 0.0015, 0.0136], ["C", 0.6698, 0.1674, 0.0136], ["C", 0.8368, 0.5002, 0.0126], ["C", 0.9997, 0.8358, 0.0132], ["C", 0.0024, 0.3326, 0.0129], ["Si", 0.1667, 0.6667, 0.0546], ["Si", 0.3339, 0.0007, 0.0544], ["Si", 0.1669, 0.167, 0.0538], ["Si", 0.333, 0.4993, 0.0544], ["Si", 0.5002, 0.8335, 0.0547], ["Si", 0.5002, 0.3331, 0.0542], ["Si", 0.6669, 0.6666, 0.054], ["Si", 0.834, 0.0005, 0.0542], ["Si", 0.6675, 0.167, 0.0543], ["Si", 0.834, 0.5, 0.0538], ["Si", 0.9995, 0.834, 0.0541], ["Si", 0.0004, 0.3329, 0.054], ["C", 0.1667, 0.5, 0.0678], ["C", 0.3333, 0.8333, 0.0678], ["C", 0.1667, 1.0, 0.0678], ["C", 0.3333, 0.3333, 0.0678], ["C", 0.5, 0.6667, 0.0678], ["C", 0.5, 0.1667, 0.0678], ["C", 0.6667, 0.5, 0.0678], ["C", 0.8333, 0.8333, 0.0678], ["C", 0.6667, 1.0, 0.0678], ["C", 0.8333, 0.3333, 0.0678], ["C", 0.0, 0.6667, 0.0678], ["C", 0.0, 0.1667, 0.0678], ["Si", 0.1667, 0.5, 0.1087], ["Si", 0.3333, 0.8333, 0.1087], ["Si", 0.1667, 1.0, 0.1087], ["Si", 0.3333, 0.3333, 0.1087], ["Si", 0.5, 0.6667, 0.1087], ["Si", 0.5, 0.1667, 0.1087], ["Si", 0.6667, 0.5, 0.1087], ["Si", 0.8333, 0.8333, 0.1087], ["Si", 0.6667, 1.0, 0.1087], ["Si", 0.8333, 0.3333, 0.1087], ["Si", 0.0, 0.6667, 0.1087], ["Si", 0.0, 0.1667, 0.1087], ["C", 0.1667, 0.6667, 0.1223], ["C", 0.3333, 0.0, 0.1223], ["C", 0.1667, 0.1667, 0.1223], ["C", 0.3333, 0.5, 0.1223], ["C", 0.5, 0.8333, 0.1223], ["C", 0.5, 0.3333, 0.1223], ["C", 0.6667, 0.6667, 0.1223], ["C", 0.8333, 0.0, 0.1223], ["C", 0.6667, 0.1667, 0.1223], ["C", 0.8333, 0.5, 0.1223], ["C", 0.0, 0.8333, 0.1223], ["C", 0.0, 0.3333, 0.1223], ["Si", 0.1667, 0.6667, 0.1631], ["Si", 0.3333, 0.0, 0.1631], ["Si", 0.1667, 0.1667, 0.1631], ["Si", 0.3333, 0.5, 0.1631], ["Si", 0.5, 0.8333, 0.1631], ["Si", 0.5, 0.3333, 0.1631], ["Si", 0.6667, 0.6667, 0.1631], ["Si", 0.8333, 0.0, 0.1631], ["Si", 0.6667, 0.1667, 0.1631], ["Si", 0.8333, 0.5, 0.1631], ["Si", 0.0, 0.8333, 0.1631], ["Si", 0.0, 0.3333, 0.1631], ["C", 1.0, 0.5, 0.1766], ["C", 0.1667, 0.8333, 0.1766], ["C", 0.0, 0.0, 0.1766], ["C", 0.1667, 0.3333, 0.1766], ["C", 0.3333, 0.6667, 0.1766], ["C", 0.3333, 0.1667, 0.1766], ["C", 0.5, 0.5, 0.1766], ["C", 0.6667, 0.8333, 0.1766], ["C", 0.5, 1.0, 0.1766], ["C", 0.6667, 0.3333, 0.1766], ["C", 0.8333, 0.6667, 0.1766], ["C", 0.8333, 0.1667, 0.1766], ["Si", 1.0, 0.5, 0.2174], ["Si", 0.1667, 0.8333, 0.2174], ["Si", 0.0, 0.0, 0.2174], ["Si", 0.1667, 0.3333, 0.2174], ["Si", 0.3333, 0.6667, 0.2174], ["Si", 0.3333, 0.1667, 0.2174], ["Si", 0.5, 0.5, 0.2174], ["Si", 0.6667, 0.8333, 0.2174], ["Si", 0.5, 1.0, 0.2174], ["Si", 0.6667, 0.3333, 0.2174], ["Si", 0.8333, 0.6667, 0.2174], ["Si", 0.8333, 0.1667, 0.2174], ["C", 0.1667, 0.6667, 0.2311], ["C", 0.3333, 0.0, 0.2311], ["C", 0.1667, 0.1667, 0.2311], ["C", 0.3333, 0.5, 0.2311], ["C", 0.5, 0.8333, 0.2311], ["C", 0.5, 0.3333, 0.2311], ["C", 0.6667, 0.6667, 0.2311], ["C", 0.8333, 0.0, 0.2311], ["C", 0.6667, 0.1667, 0.2311], ["C", 0.8333, 0.5, 0.2311], ["C", 0.0, 0.8333, 0.2311], ["C", 0.0, 0.3333, 0.2311], ["H", 0.1667, 0.6667, 0.2542], ["H", 0.3333, 0.0, 0.2542], ["H", 0.1667, 0.1667, 0.2542], ["H", 0.3333, 0.5, 0.2542], ["H", 0.5, 0.8333, 0.2542], ["H", 0.5, 0.3333, 0.2542], ["H", 0.6667, 0.6667, 0.2542], ["H", 0.8333, 0.0, 0.2542], ["H", 0.6667, 0.1667, 0.2542], ["H", 0.8333, 0.5, 0.2542], ["H", 0.0, 0.8333, 0.2542], ["H", 0.0, 0.3333, 0.2542], ["Sr", 0.1088, 0.306, 0.7951], ["Sc", 0.4611, 0.7473, 0.8207], ["O", 0.8309, 0.0507, 0.9058], ["O", 0.6632, 0.3204, 0.9643], ["O", 0.3398, 0.9737, 0.9152], ["O", 0.6492, 0.8286, 0.6285], ["Sc", 0.2693, 0.442, 0.8677], ["O", 0.961, 0.4225, 0.78], ["O", 0.3388, 0.653, 0.8599], ["O", 0.8244, 0.4281, 0.8791], ["Sc", 0.432, 0.5569, 0.7621], ["O", 0.0048, 0.4883, 0.63], ["O", 0.8339, 0.6837, 0.6286], ["Sc", 0.4534, 0.9175, 0.7549], ["O", 0.1919, 0.6828, 0.9147], ["Sr", 0.8531, 0.4848, 0.9301], ["O", 0.5615, 0.2424, 0.7879], ["O", 0.3354, 0.3309, 0.6747], ["O", 0.3438, 0.1742, 0.9635], ["Sc", 0.6753, 0.8653, 0.7192], ["Sc", 0.4775, 0.8368, 0.6541], ["O", 0.813, 0.8484, 0.69], ["Sc", 0.6182, 0.2827, 0.8792], ["Sc", 0.7631, 0.3943, 0.7751], ["Sc", 0.6705, 0.163, 0.6512], ["O", 0.8407, 0.1791, 0.6281], ["O", 0.4655, 0.4917, 0.8517], ["Sc", 0.5337, 0.4172, 0.8165], ["O", 0.2933, 0.5898, 0.7946], ["O", 0.3036, 0.8069, 0.6814], ["O", 0.1796, 0.8485, 0.6272], ["O", 0.5241, 0.8413, 0.9062], ["O", 0.0049, 0.0077, 0.6275], ["Sc", 0.5129, 0.3425, 0.6529], ["O", 0.1757, 0.3403, 0.9627], ["O", 0.4685, 0.961, 0.8554], ["O", 0.647, 0.6428, 0.7409], ["O", 0.3345, 0.6673, 0.9656], ["Sc", 0.5529, 0.1082, 0.822], ["O", 0.7388, 0.1734, 0.848], ["O", 0.7403, 0.5499, 0.794], ["O", 0.5044, 0.5061, 0.6277], ["O", 0.4745, 0.7487, 0.7381], ["O", 0.8247, 0.2831, 0.6821], ["Sc", 0.6773, 0.0038, 0.9358], ["Sc", 0.2205, 0.3266, 0.7108], ["O", 0.711, 0.3729, 0.7337], ["Sc", 0.1858, 0.5138, 0.9351], ["O", 0.5103, 0.317, 0.9118], ["Sc", 0.6642, 0.6693, 0.9462], ["Sc", 0.3494, 0.3342, 0.9324], ["O", 0.6449, 0.1498, 0.9095], ["O", 0.4173, 0.0708, 0.7342], ["O", 0.6666, 0.8427, 0.9648], ["Sc", 0.7571, 0.737, 0.7751], ["Sc", 0.002, 0.1794, 0.9329], ["O", 0.4238, 0.3882, 0.7319], ["Sc", 0.9962, 0.3266, 0.6583], ["Sc", 0.6666, 0.1801, 0.7125], ["O", 0.6619, 0.0348, 0.7401], ["Sc", 0.3431, 0.0034, 0.6933], ["O", 0.6581, 0.3218, 0.6272], ["Sc", 0.0017, 0.999, 0.7131], ["Sc", 0.9217, 0.3156, 0.8716], ["O", 0.6641, 0.5235, 0.6757], ["Sc", 0.3062, 0.6613, 0.7085], ["Sc", 0.3451, 0.8152, 0.8842], ["O", 0.2347, 0.7547, 0.7414], ["O", 0.0261, 0.3605, 0.9104], ["Sr", 0.0959, 0.9373, 0.9252], ["O", 0.4764, 0.9204, 0.7976], ["O", 0.169, 0.1554, 0.7406], ["O", 0.4957, 0.4933, 0.9646], ["O", 0.3384, 0.1798, 0.6277], ["O", 0.6061, 0.9956, 0.6832], ["O", 0.6373, 0.8231, 0.8512], ["Sc", 0.3711, 0.2177, 0.7564], ["O", 0.3505, 0.502, 0.9095], ["O", 0.338, 0.6634, 0.6272], ["Sc", 0.704, 0.714, 0.6566], ["O", 0.2253, 0.4797, 0.7409], ["O", 0.0842, 0.3364, 0.8468], ["O", 0.0265, 0.5044, 0.9646], ["O", 0.5235, 0.1948, 0.6803], ["Sc", 0.1591, 0.13, 0.6537], ["Sc", 0.6256, 0.4833, 0.7161], ["O", 0.8337, 0.1566, 0.9636], ["O", 0.5756, 0.6855, 0.7946], ["O", 0.7027, 0.6737, 0.9064], ["O", 0.1805, 0.4759, 0.6829], ["O", 0.8557, 0.9135, 0.7479], ["O", 0.9989, 0.0159, 0.9631], ["O", 0.1701, 0.1842, 0.9134], ["O", 0.5094, 0.0017, 0.6266], ["O", 0.5074, 0.9985, 0.965], ["O", 0.4825, 0.676, 0.6793], ["Sc", 0.3184, 0.8292, 0.9448], ["O", 0.1628, 0.3272, 0.6289], ["Sc", 0.3363, 0.5033, 0.6524], ["Sc", 0.665, 0.9939, 0.8732], ["Sc", 0.5017, 0.1623, 0.9373], ["O", 0.5167, 0.2571, 0.8425], ["O", 0.1655, 0.8387, 0.9662], ["O", 0.1508, 0.9841, 0.6866], ["Sr", 0.0297, 0.6939, 0.66], ["Sc", 0.152, 0.5852, 0.7669], ["Sc", 0.553, 0.6667, 0.8809], ["O", 0.8344, 0.6665, 0.9638], ["O", 0.3673, 0.3557, 0.7889], ["O", 0.0443, 0.1737, 0.6874]]}, "structure_after_r2scan": {"lattice_angstrom": [[9.228, 5.328, 0.0], [-9.228, 5.328, 0.0], [0.0, 0.0, 46.317]], "sites_fractional": [["Si", 0.9999, 0.498, 0.5939], ["Si", 0.1681, 0.8366, 0.5925], ["Si", 0.9982, 0.9986, 0.5922], ["Si", 0.1638, 0.3302, 0.5918], ["Si", 0.3298, 0.6661, 0.5911], ["Si", 0.3335, 0.1671, 0.5915], ["Si", 0.5006, 0.5033, 0.5911], ["Si", 0.6619, 0.8339, 0.5926], ["Si", 0.4985, 0.0004, 0.5902], ["Si", 0.6661, 0.334, 0.591], ["Si", 0.8339, 0.6708, 0.593], ["Si", 0.8333, 0.1671, 0.5916], ["C", 0.1638, 0.6658, 0.5788], ["C", 0.3338, 0.0023, 0.5778], ["C", 0.1659, 0.1661, 0.5783], ["C", 0.3312, 0.4987, 0.5786], ["C", 0.4972, 0.8326, 0.5778], ["C", 0.4998, 0.3355, 0.5782], ["C", 0.6666, 0.6692, 0.5786], ["C", 0.8307, 0.9991, 0.579], ["C", 0.6671, 0.1677, 0.5778], ["C", 0.8343, 0.5019, 0.5797], ["C", 0.9997, 0.8338, 0.5784], ["C", 0.9997, 0.3332, 0.5785], ["Si", 0.1655, 0.6662, 0.5379], ["Si", 0.3331, 0.0003, 0.5373], ["Si", 0.1664, 0.1663, 0.5375], ["Si", 0.3326, 0.4994, 0.5374], ["Si", 0.4995, 0.833, 0.5372], ["Si", 0.4999, 0.3337, 0.5373], ["Si", 0.667, 0.6674, 0.5377], ["Si", 0.8326, 0.9994, 0.5378], ["Si", 0.6669, 0.1669, 0.5372], ["Si", 0.8341, 0.5008, 0.5381], ["Si", 0.9998, 0.8332, 0.5378], ["Si", 0.0001, 0.3335, 0.5376], ["C", 0.1667, 0.5, 0.5238], ["C", 0.3333, 0.8333, 0.5238], ["C", 0.1667, 1.0, 0.5238], ["C", 0.3333, 0.3333, 0.5238], ["C", 0.5, 0.6667, 0.5238], ["C", 0.5, 0.1667, 0.5238], ["C", 0.6667, 0.5, 0.5238], ["C", 0.8333, 0.8333, 0.5238], ["C", 0.6667, 1.0, 0.5238], ["C", 0.8333, 0.3333, 0.5238], ["C", 0.0, 0.6667, 0.5238], ["C", 0.0, 0.1667, 0.5238], ["Si", 0.1667, 0.5, 0.4829], ["Si", 0.3333, 0.8333, 0.4829], ["Si", 0.1667, 1.0, 0.4829], ["Si", 0.3333, 0.3333, 0.4829], ["Si", 0.5, 0.6667, 0.4829], ["Si", 0.5, 0.1667, 0.4829], ["Si", 0.6667, 0.5, 0.4829], ["Si", 0.8333, 0.8333, 0.4829], ["Si", 0.6667, 1.0, 0.4829], ["Si", 0.8333, 0.3333, 0.4829], ["Si", 0.0, 0.6667, 0.4829], ["Si", 0.0, 0.1667, 0.4829], ["C", 0.1667, 0.6667, 0.4693], ["C", 0.3333, 0.0, 0.4693], ["C", 0.1667, 0.1667, 0.4693], ["C", 0.3333, 0.5, 0.4693], ["C", 0.5, 0.8333, 0.4693], ["C", 0.5, 0.3333, 0.4693], ["C", 0.6667, 0.6667, 0.4693], ["C", 0.8333, 0.0, 0.4693], ["C", 0.6667, 0.1667, 0.4693], ["C", 0.8333, 0.5, 0.4693], ["C", 0.0, 0.8333, 0.4693], ["C", 0.0, 0.3333, 0.4693], ["Si", 0.1667, 0.6667, 0.4286], ["Si", 0.3333, 0.0, 0.4286], ["Si", 0.1667, 0.1667, 0.4286], ["Si", 0.3333, 0.5, 0.4286], ["Si", 0.5, 0.8333, 0.4286], ["Si", 0.5, 0.3333, 0.4286], ["Si", 0.6667, 0.6667, 0.4286], ["Si", 0.8333, 0.0, 0.4286], ["Si", 0.6667, 0.1667, 0.4286], ["Si", 0.8333, 0.5, 0.4286], ["Si", 0.0, 0.8333, 0.4286], ["Si", 0.0, 0.3333, 0.4286], ["C", 1.0, 0.5, 0.4151], ["C", 0.1667, 0.8333, 0.4151], ["C", 0.0, 0.0, 0.4151], ["C", 0.1667, 0.3333, 0.4151], ["C", 0.3333, 0.6667, 0.4151], ["C", 0.3333, 0.1667, 0.4151], ["C", 0.5, 0.5, 0.4151], ["C", 0.6667, 0.8333, 0.4151], ["C", 0.5, 1.0, 0.4151], ["C", 0.6667, 0.3333, 0.4151], ["C", 0.8333, 0.6667, 0.4151], ["C", 0.8333, 0.1667, 0.4151], ["Si", 1.0, 0.5, 0.3742], ["Si", 0.1667, 0.8333, 0.3742], ["Si", 0.0, 0.0, 0.3742], ["Si", 0.1667, 0.3333, 0.3742], ["Si", 0.3333, 0.6667, 0.3742], ["Si", 0.3333, 0.1667, 0.3742], ["Si", 0.5, 0.5, 0.3742], ["Si", 0.6667, 0.8333, 0.3742], ["Si", 0.5, 1.0, 0.3742], ["Si", 0.6667, 0.3333, 0.3742], ["Si", 0.8333, 0.6667, 0.3742], ["Si", 0.8333, 0.1667, 0.3742], ["C", 0.1667, 0.6667, 0.3606], ["C", 0.3333, 0.0, 0.3606], ["C", 0.1667, 0.1667, 0.3606], ["C", 0.3333, 0.5, 0.3606], ["C", 0.5, 0.8333, 0.3606], ["C", 0.5, 0.3333, 0.3606], ["C", 0.6667, 0.6667, 0.3606], ["C", 0.8333, 0.0, 0.3606], ["C", 0.6667, 0.1667, 0.3606], ["C", 0.8333, 0.5, 0.3606], ["C", 0.0, 0.8333, 0.3606], ["C", 0.0, 0.3333, 0.3606], ["H", 0.1667, 0.6667, 0.3375], ["H", 0.3333, 0.0, 0.3375], ["H", 0.1667, 0.1667, 0.3375], ["H", 0.3333, 0.5, 0.3375], ["H", 0.5, 0.8333, 0.3375], ["H", 0.5, 0.3333, 0.3375], ["H", 0.6667, 0.6667, 0.3375], ["H", 0.8333, 0.0, 0.3375], ["H", 0.6667, 0.1667, 0.3375], ["H", 0.8333, 0.5, 0.3375], ["H", 0.0, 0.8333, 0.3375], ["H", 0.0, 0.3333, 0.3375], ["Si", 0.0036, 0.4992, 0.9988], ["Si", 0.1647, 0.8328, 0.0014], ["Si", 0.9989, 0.0013, 0.9984], ["Si", 0.1675, 0.3322, 0.9991], ["Si", 0.3334, 0.6641, 0.0012], ["Si", 0.3339, 0.1665, 0.9994], ["Si", 0.4971, 0.4946, 0.0002], ["Si", 0.6675, 0.8361, 0.0007], ["Si", 0.5023, 0.9994, 0.0015], ["Si", 0.6662, 0.3309, 0.9993], ["Si", 0.8368, 0.6654, 0.9993], ["Si", 0.8342, 0.1654, 0.9991], ["C", 0.1669, 0.666, 0.0139], ["C", 0.3346, 0.0003, 0.0135], ["C", 0.1671, 0.166, 0.0126], ["C", 0.3327, 0.4974, 0.0136], ["C", 0.5, 0.8321, 0.0141], ["C", 0.5004, 0.3315, 0.0136], ["C", 0.6668, 0.6656, 0.0122], ["C", 0.8339, 0.0003, 0.0135], ["C", 0.6686, 0.1662, 0.0134], ["C", 0.8351, 0.4984, 0.0124], ["C", 0.9986, 0.8343, 0.0131], ["C", 0.001, 0.3317, 0.0126], ["Si", 0.1663, 0.6661, 0.0544], ["Si", 0.3337, 0.0005, 0.0544], ["Si", 0.1666, 0.1666, 0.0538], ["Si", 0.3327, 0.4989, 0.0544], ["Si", 0.5, 0.8332, 0.0547], ["Si", 0.4999, 0.3328, 0.0542], ["Si", 0.6668, 0.6664, 0.0539], ["Si", 0.8337, 0.0003, 0.0542], ["Si", 0.6673, 0.1667, 0.0543], ["Si", 0.8338, 0.4996, 0.0538], ["Si", 0.9993, 0.8336, 0.0541], ["Si", 0.0001, 0.3328, 0.0538], ["C", 0.1667, 0.5, 0.0678], ["C", 0.3333, 0.8333, 0.0678], ["C", 0.1667, 1.0, 0.0678], ["C", 0.3333, 0.3333, 0.0678], ["C", 0.5, 0.6667, 0.0678], ["C", 0.5, 0.1667, 0.0678], ["C", 0.6667, 0.5, 0.0678], ["C", 0.8333, 0.8333, 0.0678], ["C", 0.6667, 1.0, 0.0678], ["C", 0.8333, 0.3333, 0.0678], ["C", 0.0, 0.6667, 0.0678], ["C", 0.0, 0.1667, 0.0678], ["Si", 0.1667, 0.5, 0.1087], ["Si", 0.3333, 0.8333, 0.1087], ["Si", 0.1667, 1.0, 0.1087], ["Si", 0.3333, 0.3333, 0.1087], ["Si", 0.5, 0.6667, 0.1087], ["Si", 0.5, 0.1667, 0.1087], ["Si", 0.6667, 0.5, 0.1087], ["Si", 0.8333, 0.8333, 0.1087], ["Si", 0.6667, 1.0, 0.1087], ["Si", 0.8333, 0.3333, 0.1087], ["Si", 0.0, 0.6667, 0.1087], ["Si", 0.0, 0.1667, 0.1087], ["C", 0.1667, 0.6667, 0.1223], ["C", 0.3333, 0.0, 0.1223], ["C", 0.1667, 0.1667, 0.1223], ["C", 0.3333, 0.5, 0.1223], ["C", 0.5, 0.8333, 0.1223], ["C", 0.5, 0.3333, 0.1223], ["C", 0.6667, 0.6667, 0.1223], ["C", 0.8333, 0.0, 0.1223], ["C", 0.6667, 0.1667, 0.1223], ["C", 0.8333, 0.5, 0.1223], ["C", 0.0, 0.8333, 0.1223], ["C", 0.0, 0.3333, 0.1223], ["Si", 0.1667, 0.6667, 0.1631], ["Si", 0.3333, 0.0, 0.1631], ["Si", 0.1667, 0.1667, 0.1631], ["Si", 0.3333, 0.5, 0.1631], ["Si", 0.5, 0.8333, 0.1631], ["Si", 0.5, 0.3333, 0.1631], ["Si", 0.6667, 0.6667, 0.1631], ["Si", 0.8333, 0.0, 0.1631], ["Si", 0.6667, 0.1667, 0.1631], ["Si", 0.8333, 0.5, 0.1631], ["Si", 0.0, 0.8333, 0.1631], ["Si", 0.0, 0.3333, 0.1631], ["C", 1.0, 0.5, 0.1766], ["C", 0.1667, 0.8333, 0.1766], ["C", 0.0, 0.0, 0.1766], ["C", 0.1667, 0.3333, 0.1766], ["C", 0.3333, 0.6667, 0.1766], ["C", 0.3333, 0.1667, 0.1766], ["C", 0.5, 0.5, 0.1766], ["C", 0.6667, 0.8333, 0.1766], ["C", 0.5, 1.0, 0.1766], ["C", 0.6667, 0.3333, 0.1766], ["C", 0.8333, 0.6667, 0.1766], ["C", 0.8333, 0.1667, 0.1766], ["Si", 1.0, 0.5, 0.2174], ["Si", 0.1667, 0.8333, 0.2174], ["Si", 0.0, 0.0, 0.2174], ["Si", 0.1667, 0.3333, 0.2174], ["Si", 0.3333, 0.6667, 0.2174], ["Si", 0.3333, 0.1667, 0.2174], ["Si", 0.5, 0.5, 0.2174], ["Si", 0.6667, 0.8333, 0.2174], ["Si", 0.5, 1.0, 0.2174], ["Si", 0.6667, 0.3333, 0.2174], ["Si", 0.8333, 0.6667, 0.2174], ["Si", 0.8333, 0.1667, 0.2174], ["C", 0.1667, 0.6667, 0.2311], ["C", 0.3333, 0.0, 0.2311], ["C", 0.1667, 0.1667, 0.2311], ["C", 0.3333, 0.5, 0.2311], ["C", 0.5, 0.8333, 0.2311], ["C", 0.5, 0.3333, 0.2311], ["C", 0.6667, 0.6667, 0.2311], ["C", 0.8333, 0.0, 0.2311], ["C", 0.6667, 0.1667, 0.2311], ["C", 0.8333, 0.5, 0.2311], ["C", 0.0, 0.8333, 0.2311], ["C", 0.0, 0.3333, 0.2311], ["H", 0.1667, 0.6667, 0.2542], ["H", 0.3333, 0.0, 0.2542], ["H", 0.1667, 0.1667, 0.2542], ["H", 0.3333, 0.5, 0.2542], ["H", 0.5, 0.8333, 0.2542], ["H", 0.5, 0.3333, 0.2542], ["H", 0.6667, 0.6667, 0.2542], ["H", 0.8333, 0.0, 0.2542], ["H", 0.6667, 0.1667, 0.2542], ["H", 0.8333, 0.5, 0.2542], ["H", 0.0, 0.8333, 0.2542], ["H", 0.0, 0.3333, 0.2542], ["Sr", 0.0966, 0.276, 0.7978], ["Sc", 0.4521, 0.6923, 0.8217], ["O", 0.8342, 0.0564, 0.9045], ["O", 0.6576, 0.3184, 0.9643], ["O", 0.3363, 0.9677, 0.9155], ["O", 0.6434, 0.8271, 0.6283], ["Sc", 0.2451, 0.4386, 0.8701], ["O", 0.9692, 0.3995, 0.7793], ["O", 0.3211, 0.6485, 0.8595], ["O", 0.796, 0.3793, 0.8781], ["Sc", 0.4247, 0.5218, 0.7609], ["O", 0.0013, 0.4852, 0.6296], ["O", 0.8305, 0.6803, 0.6284], ["Sc", 0.4734, 0.9161, 0.7584], ["O", 0.195, 0.6802, 0.9146], ["Sr", 0.8345, 0.4675, 0.9281], ["O", 0.6001, 0.1459, 0.7811], ["O", 0.3289, 0.3293, 0.6735], ["O", 0.3402, 0.1711, 0.9637], ["Sc", 0.6761, 0.8146, 0.724], ["Sc", 0.4641, 0.8329, 0.6532], ["O", 0.8075, 0.8424, 0.6897], ["Sc", 0.5863, 0.234, 0.8773], ["Sc", 0.7631, 0.3471, 0.7754], ["Sc", 0.665, 0.1673, 0.6502], ["O", 0.8336, 0.1766, 0.6274], ["O", 0.4393, 0.4807, 0.8509], ["Sc", 0.5268, 0.414, 0.8174], ["O", 0.2889, 0.5416, 0.7951], ["O", 0.2907, 0.7936, 0.6824], ["O", 0.1787, 0.8467, 0.6268], ["O", 0.5246, 0.8291, 0.9066], ["O", 0.0022, 0.0055, 0.6271], ["Sc", 0.5093, 0.3464, 0.652], ["O", 0.1731, 0.3368, 0.9627], ["O", 0.4845, 0.9905, 0.8622], ["O", 0.6338, 0.5969, 0.74], ["O", 0.3322, 0.6629, 0.9657], ["Sc", 0.5664, 0.0746, 0.8213], ["O", 0.7526, 0.1298, 0.8445], ["O", 0.7273, 0.4966, 0.7936], ["O", 0.5015, 0.5086, 0.6274], ["O", 0.4739, 0.7232, 0.742], ["O", 0.8207, 0.2653, 0.6815], ["Sc", 0.6762, 0.0028, 0.9363], ["Sc", 0.2081, 0.3156, 0.7092], ["O", 0.7214, 0.3546, 0.7339], ["Sc", 0.1806, 0.5102, 0.9364], ["O", 0.4962, 0.2975, 0.9096], ["Sc", 0.6628, 0.666, 0.9476], ["Sc", 0.347, 0.3277, 0.9325], ["O", 0.64, 0.1399, 0.9122], ["O", 0.4103, 0.0518, 0.7345], ["O", 0.665, 0.8406, 0.9648], ["Sc", 0.7514, 0.6789, 0.7742], ["Sc", 0.0043, 0.1763, 0.9339], ["O", 0.4039, 0.3533, 0.7304], ["Sc", 0.9927, 0.3196, 0.6568], ["Sc", 0.6723, 0.1634, 0.7127], ["O", 0.6653, 0.9991, 0.7353], ["Sc", 0.356, 0.0025, 0.6927], ["O", 0.6541, 0.3233, 0.6267], ["Sc", 0.9966, 0.985, 0.711], ["Sc", 0.9043, 0.2756, 0.8733], ["O", 0.6561, 0.5236, 0.6763], ["Sc", 0.3091, 0.6573, 0.7099], ["Sc", 0.3477, 0.8158, 0.8849], ["O", 0.2451, 0.7445, 0.7449], ["O", 0.039, 0.3584, 0.9087], ["Sr", 0.0912, 0.928, 0.9262], ["O", 0.467, 0.8694, 0.8018], ["O", 0.1408, 0.1374, 0.7406], ["O", 0.4932, 0.4893, 0.9645], ["O", 0.3386, 0.1782, 0.6273], ["O", 0.5588, 0.0071, 0.6809], ["O", 0.6229, 0.7916, 0.8523], ["Sc", 0.333, 0.1788, 0.7538], ["O", 0.3505, 0.4982, 0.9101], ["O", 0.332, 0.6609, 0.6267], ["Sc", 0.6984, 0.7101, 0.6559], ["O", 0.2269, 0.4687, 0.7394], ["O", 0.0726, 0.3178, 0.8477], ["O", 0.0175, 0.4992, 0.9636], ["O", 0.5307, 0.2268, 0.6846], ["Sc", 0.1587, 0.124, 0.6529], ["Sc", 0.6056, 0.4275, 0.7133], ["O", 0.833, 0.1558, 0.9634], ["O", 0.5714, 0.6273, 0.796], ["O", 0.6957, 0.6556, 0.9076], ["O", 0.1755, 0.4697, 0.6828], ["O", 0.8547, 0.8618, 0.7488], ["O", 0.9958, 0.0122, 0.9632], ["O", 0.1673, 0.1758, 0.914], ["O", 0.5069, 0.0016, 0.6257], ["O", 0.5051, 0.9941, 0.9651], ["O", 0.4787, 0.6786, 0.6792], ["Sc", 0.3163, 0.8248, 0.9455], ["O", 0.1608, 0.3258, 0.6282], ["Sc", 0.3304, 0.5022, 0.6523], ["Sc", 0.6673, 0.968, 0.8733], ["Sc", 0.4969, 0.1569, 0.9385], ["O", 0.5371, 0.2478, 0.8355], ["O", 0.1645, 0.836, 0.9663], ["O", 0.1561, 0.9841, 0.6865], ["Sr", 0.0316, 0.6914, 0.6599], ["Sc", 0.1601, 0.5671, 0.7682], ["Sc", 0.5382, 0.6426, 0.884], ["O", 0.8343, 0.6636, 0.9635], ["O", 0.3665, 0.3142, 0.7879], ["O", 0.0387, 0.1625, 0.6855]]}, "definitions": "The barrier for holes is the channel's valence edge less the insulator's, and that for electrons is the insulator's conduction edge less the channel's. By our own rule, the glass's valence edge passes over one filled level for every 20 anions, which in oxides usually puts it 0.2 to 0.7 eV under the highest, and with nitrogen can put it further. Its conduction edge passes over up to as many empty levels that are spread over fewer than ten atoms.", "run_times": ["r²SCAN and HSE06 on the channel's crystal (8 atoms): 8 s on 16 vCPUs (Intel Xeon).", "melt, quench and vibrations of the glass with PET-MAD, 6 runs (103 atoms): 1,212 to 1,484 s each on 4 vCPUs (Intel Xeon).", "r²SCAN relaxation of the glass in the DFT code, 6 runs (103 atoms): 167 to 566 s each on 16 vCPUs (AMD EPYC, Intel Xeon).", "levels of the glass in the DFT code, once with HSE06 and twice with dielectric-dependent PBE0, 6 runs (103 atoms): 235 to 528 s each on 16 vCPUs (AMD EPYC, Intel Xeon).", "melt and quench of the insulator on the channel with PET-MAD, 10 runs (278 atoms): 946 to 2,512 s each on 16 vCPUs (AMD EPYC, Intel Xeon).", "r²SCAN relaxation of the stack in the DFT code, 10 runs (374 atoms): 227 to 465 s each on 16 vCPUs (AMD EPYC, Intel Xeon)."]}